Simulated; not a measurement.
{"formula": "MgRuNbO6", "space_group": "P4_2nm", "property": "band gap", "method": {"name": "HSE06, without phonons or spin–orbit coupling", "program": "dft", "known_error": "In our one test on a magnet of a 4d or 5d metal HSE06's gap was about 2 eV wider than the measured one, and in 44 magnetic insulators of 3d metals it missed by 0.7 eV on average."}, "notes": ["Whether the gap is direct is judged in the zone of the magnetic cell, which is twice as large as the crystal's primitive cell and folds its bands.", "The remaining notes are on the crystal's structure and ground state.", "r²SCAN can choose the wrong magnetic order, or give one to a crystal that really has none."], "caution": "The crystal's structure or ground state is in some doubt; see the notes after the results.", "values": {"band_gap_eV": 2.39, "gap_type": "direct", "least_direct_gap_eV": 2.39}, "structure": {"cell": {"a": 4.684, "c": 9.078}, "sites": [["Mg", "2a", 0, 0, 0], ["Ru", "2a", 0, 0, 0.3308], ["Nb", "2a", 0, 0, 0.6688], ["O", "4c", 0.1883, 0.1883, 0.4953], ["O", "4c", 0.1985, 0.1985, 0.1753], ["O", "4c", 0.2051, 0.2051, 0.823]], "relaxed_in": "r²SCAN", "starting_structure": "a calculated one from the Alexandria database"}, "ground_state": {"method": "r²SCAN", "program": "dft", "energy_above_hull_meV_per_atom": 44, "band_gap_eV": 1.16, "magnetic_order": "antiferromagnetic"}, "notes_on_the_results": {"notes": ["The remaining notes are on the crystal's structure and ground state.", "The ground state leaves out spin–orbit coupling, which is strong on Ru, and can change or remove the moments, and with them the order and any gap."]}, "run_times": {"this_property": ["HSE06 single point with band energies (36 atoms, 32 k-points, bands at 4 k-points, spin-polarised): 2.0 min on 32 vCPUs (AMD EPYC)."]}}